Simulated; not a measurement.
{"material": "amorphous SiO₂/largely crystalline HfO₂ with an oxide layer of 50% Eu and 50% Zr", "family": "dipole layers between amorphous silica and largely crystalline hafnia", "design": {"dopant": "Zr", "codopant": "Eu", "share": 50}, "added_cations_1e14_per_cm2": {"Eu": 3.63, "Zr": 3.63}, "method": "Learned potentials made this structure. NEP89 quenched the two films, and PET-MAD relaxed them, and then, with every mass set to 25 u, melted the middle of the stack at 5000 K, held it at 3200 K for 4.5 ps, cooled it to 1400 K in 9 ps and then to 100 K, and relaxed it. r²SCAN in VASP at 420 eV (PAW, Γ point, dipole correction) then relaxed it for up to 12 steps, towards 0.12 eV/Å. Atoms tagged 0 stayed where the potentials put them, and those tagged 2 moved as one body. A threshold shift is the vacuum step of a blank, which is the same stack with a layer of HfO₂, less this stack's. The learned potential is poor for open 4f shells, so it melted Y in place of Eu, and only the DFT relaxation tells the two apart. There Eu is trivalent, with its 4f electrons held in the core, so their levels are left out of the gap. Our DFT code has no PAW file of Eu, Gd or Yb with 4f in the core, so VASP calculated these cells. The undoped ones are our DFT code's.", "check_against_measurements": "This method missed its check: for six elements, differences between mean shifts were 0.32 V off, where 0.25 was allowed and predicting no change gives 0.44. That supports a large change's direction, and not its size. The other quantities are unchecked. No measured shift was compared for Eu. No measured shift was compared for Zr.", "limits": "There is no silicon channel, gate metal or fixed charge, and the layer was put at the interface by hand. The potentials have no explicit long-range electrostatics. PET-MAD's energies favour large dipoles more than r²SCAN's do, so it probably exaggerates differences between layers. The slab's free faces can set its gap. The melt's height is fixed by an assumed volume for each oxide, which the added thickness mostly repeats.", "note": "This is one small glass. Its step scatters from glass to glass by 0.6 to 1.2 V, depending on the layer, so only the mean of many is a prediction. A state's shares are of its weight inside VASP's PAW spheres, and another division would give other shares.", "zero_of_the_shifts": "The blank only adds HfO₂ to HfO₂, which should shift nothing, yet its vacuum step lies 0.26 ± 0.05 V from that of the stack with no layer, for an unknown cause. So the zero of these shifts is unsure by about that much, and those from the blank were mostly more negative than the measured ones.", "threshold_shift_of_all_cells_V": {"mean": -0.274, "standard_error": 0.07, "cells": 127, "mean_from_the_stack_with_no_layer": -0.013}, "r2SCAN": {"vacuum_step_hafnia_less_silica_eV": -0.027, "slab_gap_eV": 3.718, "highest_filled_state_shares": {"O": 0.94, "Si": 0.0, "Hf": 0.05, "Eu": 0.0, "Zr": 0.0}, "lowest_empty_state_shares": {"O": 0.45, "Si": 0.35, "Hf": 0.01, "Eu": 0.13, "Zr": 0.06}, "threshold_shift_V": -0.707, "largest_force_left_eV_per_angstrom": 0.432, "dopants": {"Eu": {"effective_coordination_number": 4.86, "oxygen_bond_angstrom": 2.271, "share_of_its_oxygens_on_Si": 0.53, "share_of_its_oxygens_on_Hf": 0.35}, "Zr": {"effective_coordination_number": 4.44, "oxygen_bond_angstrom": 2.01, "share_of_its_oxygens_on_Si": 0.59, "share_of_its_oxygens_on_Hf": 0.35}}, "Si_O_Si_bridges": 39, "oxygens_on_one_Si": 18, "O_O_bonds": 0}, "structure_from_the_learned_potentials": {"cell_angstrom": [10.5, 10.5, 29.0], "elements": "O O Si O O O O O O O Si O O O Si Si O O Si Si O O Si Si O O Si O Si Si O Si Si Si Si Si O Si Si O Si O Si O O O O O Si O O O O O O Si O O O O O O O Si O O Si O O O O O O Hf Hf Hf O O O Hf O O O O O Hf O O O Hf Hf Hf O O O Hf O O O O O Hf O O O O O O O Hf O O O O Hf O Hf O O Hf Hf O O O Hf O O O O O Hf O Hf Hf Hf Hf O Hf O O O Hf O Hf O Eu Eu Eu O O O O Zr O O O O O Zr O O Zr O O Eu Zr", "tags": "1010001011010010111101101000001110001111111110101111000010000010000101112211222121112211111212222121121221212212111112122111222222211112111222211111111111111111111111", "positions_angstrom": [[8.613, 9.09, 9.847], [10.096, 2.97, 5.938], [1.22, 5.963, 12.72], [10.276, 7.886, 8.061], [8.275, 9.634, 7.418], [0.673, 5.413, 7.18], [8.026, 3.451, 10.326], [6.567, 9.819, 5.273], [1.044, 6.213, 9.573], [4.438, 10.471, 11.369], [7.968, 6.648, 6.287], [6.127, 9.623, 13.994], [10.433, 0.871, 7.482], [6.603, 4.826, 8.279], [5.947, 8.31, 13.04], [10.237, 1.318, 5.928], [3.249, 4.199, 16.133], [10.014, 9.358, 15.238], [7.775, 0.033, 10.1], [2.044, 5.49, 10.592], [8.426, 7.992, 5.431], [2.912, 2.377, 10.842], [4.513, 3.637, 15.193], [3.906, 7.888, 7.837], [4.248, 2.405, 14.231], [9.047, 0.356, 5.303], [1.273, 0.52, 8.314], [5.052, 3.951, 6.457], [8.095, 9.594, 5.805], [8.754, 8.41, 8.37], [5.432, 3.686, 10.484], [5.144, 9.413, 10.396], [3.968, 3.255, 9.873], [2.573, 0.771, 5.774], [4.541, 2.48, 6.908], [5.128, 10.182, 5.938], [2.394, 6.631, 11.732], [10.17, 0.454, 15.64], [9.759, 8.194, 16.317], [7.071, 7.171, 13.493], [6.774, 4.482, 9.892], [6.07, 8.472, 11.424], [1.491, 1.859, 10.211], [3.162, 4.68, 9.758], [1.164, 4.622, 11.707], [2.347, 10.496, 7.209], [4.414, 7.845, 13.308], [4.578, 6.407, 7.688], [9.188, 2.635, 9.521], [10.446, 2.379, 10.648], [7.216, 5.779, 10.727], [8.524, 1.206, 9.207], [7.896, 7.128, 7.856], [5.435, 1.147, 6.62], [3.135, 2.264, 6.112], [9.962, 4.317, 6.9], [6.291, 10.204, 9.513], [4.354, 2.448, 8.515], [2.32, 7.533, 7.598], [6.473, 6.124, 5.93], [8.878, 5.3, 6.177], [1.109, 0.936, 5.093], [4.216, 8.516, 9.342], [0.96, 6.769, 8.073], [9.624, 3.639, 8.347], [4.681, 8.892, 6.823], [5.628, 5.337, 7.08], [1.656, 2.146, 8.633], [3.78, 10.468, 5.014], [10.259, 6.626, 12.727], [1.041, 0.596, 16.453], [1.275, 0.189, 9.919], [5.727, 5.641, 21.975], [6.982, 2.139, 23.557], [8.53, 3.977, 18.647], [5.724, 2.057, 19.809], [8.45, 5.644, 22.162], [5.728, 2.14, 21.975], [5.69, 0.391, 23.932], [3.322, 7.409, 18.536], [5.688, 7.396, 23.931], [1.837, 7.391, 19.988], [4.87, 8.67, 18.233], [8.528, 3.977, 16.464], [0.435, 3.892, 23.923], [9.566, 7.392, 22.45], [1.765, 0.519, 19.67], [10.004, 8.719, 17.917], [0.087, 6.872, 15.936], [2.719, 0.616, 17.624], [8.472, 0.492, 18.688], [6.984, 9.138, 23.557], [7.033, 7.375, 20.106], [3.202, 2.142, 22.171], [5.73, 9.137, 21.973], [9.565, 3.892, 22.449], [0.436, 0.391, 23.924], [7.19, 5.72, 18.136], [8.452, 9.141, 22.163], [4.541, 3.872, 20.311], [4.215, 0.096, 16.431], [4.314, 7.394, 22.461], [7.007, 3.865, 19.934], [8.132, 7.39, 23.98], [2.877, 3.892, 23.983], [4.508, 7.382, 20.34], [5.689, 3.894, 23.932], [1.863, 3.956, 20.141], [8.129, 3.892, 23.975], [1.727, 9.141, 23.556], [9.802, 3.993, 20.328], [0.435, 7.392, 23.924], [7.112, 2.019, 18.069], [9.631, 2.234, 18.555], [5.857, 5.64, 19.843], [4.275, 2.111, 18.389], [0.737, 2.25, 19.788], [0.478, 5.636, 21.967], [7.114, 1.934, 14.114], [1.728, 5.64, 23.555], [6.984, 5.642, 23.556], [2.235, 9.139, 18.195], [4.619, 0.315, 20.344], [7.078, 0.492, 20.114], [9.565, 0.393, 22.451], [3.2, 9.144, 22.171], [2.876, 0.392, 23.986], [3.2, 5.643, 22.169], [0.475, 2.14, 21.969], [8.131, 0.39, 23.978], [4.316, 0.393, 22.462], [9.8, 0.159, 20.183], [8.421, 7.36, 18.677], [0.809, 9.171, 19.716], [5.88, 9.192, 19.902], [4.316, 3.894, 22.46], [9.796, 7.471, 20.266], [3.279, 3.869, 18.618], [1.932, 5.729, 14.162], [0.477, 9.137, 21.969], [8.448, 2.141, 22.163], [1.729, 2.141, 23.555], [2.874, 7.392, 23.984], [0.643, 5.676, 19.903], [7.37, 9.254, 18.313], [5.383, 0.988, 13.056], [7.0, 5.691, 15.838], [8.774, 2.253, 12.778], [8.357, 4.425, 13.27], [7.71, 0.648, 11.609], [5.869, 3.542, 16.135], [2.814, 7.043, 16.371], [8.326, 6.083, 12.374], [1.892, 5.549, 18.208], [9.722, 5.673, 18.42], [8.737, 0.624, 16.547], [4.457, 5.612, 18.39], [1.806, 2.556, 18.037], [1.5, 5.584, 16.258], [5.452, 7.217, 15.862], [9.906, 1.496, 14.433], [3.95, 6.605, 14.697], [5.03, 4.983, 14.342], [8.23, 7.605, 16.453], [5.883, 9.276, 16.387], [7.556, 2.345, 16.023]]}, "structure_after_r2SCAN": {"cell_angstrom": [10.5, 10.5, 29.0], "elements": "O O Si O O O O O O O Si O O O Si Si O O Si Si O O Si Si O O Si O Si Si O Si Si Si Si Si O Si Si O Si O Si O O O O O Si O O O O O O Si O O O O O O O Si O O Si O O O O O O Hf Hf Hf O O O Hf O O O O O Hf O O O Hf Hf Hf O O O Hf O O O O O Hf O O O O O O O Hf O O O O Hf O Hf O O Hf Hf O O O Hf O O O O O Hf O Hf Hf Hf Hf O Hf O O O Hf O Hf O Eu Eu Eu O O O O Zr O O O O O Zr O O Zr O O Eu Zr", "tags": "1010001011010010111101101000001110001111111110101111000010000010000101112211222121112211111212222121121221212212111112122111222222211112111222211111111111111111111111", "positions_angstrom": [[8.588, 9.093, 9.824], [10.096, 2.97, 5.938], [0.708, 5.612, 12.572], [10.276, 7.886, 8.061], [8.275, 9.634, 7.418], [0.673, 5.413, 7.18], [7.994, 3.509, 10.334], [6.567, 9.819, 5.273], [1.152, 6.309, 9.587], [4.176, 10.483, 11.141], [7.968, 6.648, 6.287], [5.534, 9.553, 14.066], [10.433, 0.871, 7.482], [6.603, 4.826, 8.279], [5.47, 8.278, 13.071], [10.237, 1.318, 5.928], [2.266, 3.82, 16.183], [9.052, 8.997, 15.084], [7.723, 0.018, 10.01], [1.975, 5.429, 10.611], [8.426, 7.992, 5.431], [2.841, 2.345, 10.88], [3.494, 3.438, 15.145], [3.906, 7.888, 7.837], [3.07, 2.325, 14.109], [9.047, 0.356, 5.303], [1.273, 0.52, 8.314], [5.052, 3.951, 6.457], [8.095, 9.594, 5.805], [8.754, 8.41, 8.37], [5.404, 3.566, 10.498], [5.05, 9.412, 10.361], [3.927, 3.191, 9.899], [2.573, 0.771, 5.774], [4.541, 2.48, 6.908], [5.128, 10.182, 5.938], [2.082, 6.384, 11.968], [9.15, 0.072, 15.579], [8.857, 7.812, 16.175], [6.507, 7.105, 13.582], [6.677, 4.442, 9.886], [5.845, 8.513, 11.502], [1.418, 1.839, 10.213], [3.172, 4.658, 9.865], [0.906, 4.448, 11.407], [2.347, 10.496, 7.209], [3.916, 7.843, 13.108], [4.578, 6.407, 7.688], [9.127, 2.632, 9.516], [10.366, 2.27, 10.572], [6.884, 5.781, 10.733], [8.374, 1.26, 9.112], [7.896, 7.128, 7.856], [5.435, 1.147, 6.62], [3.135, 2.264, 6.112], [9.962, 4.317, 6.9], [6.225, 10.145, 9.478], [4.354, 2.448, 8.515], [2.32, 7.533, 7.598], [6.473, 6.124, 5.93], [8.878, 5.3, 6.177], [1.109, 0.936, 5.093], [4.179, 8.462, 9.337], [0.96, 6.769, 8.073], [9.624, 3.639, 8.347], [4.681, 8.892, 6.823], [5.628, 5.337, 7.08], [1.67, 2.144, 8.64], [3.78, 10.468, 5.014], [9.795, 6.322, 12.433], [0.041, 0.188, 16.352], [1.264, 0.166, 9.904], [4.759, 5.245, 21.782], [6.014, 1.743, 23.363], [7.602, 3.672, 18.48], [4.705, 1.629, 19.617], [7.482, 5.247, 21.968], [4.76, 1.744, 21.781], [4.722, -0.006, 23.738], [2.399, 7.059, 18.41], [4.72, 7.0, 23.738], [0.883, 7.03, 19.835], [3.934, 8.326, 18.093], [7.517, 3.523, 16.374], [-0.533, 3.496, 23.73], [8.598, 6.996, 22.256], [0.777, 0.162, 19.495], [9.126, 8.314, 17.767], [-0.802, 6.529, 15.686], [1.738, 0.262, 17.477], [7.469, 0.1, 18.579], [6.016, 8.742, 23.363], [6.066, 6.942, 19.951], [2.234, 1.746, 21.977], [4.763, 8.741, 21.78], [8.597, 3.496, 22.255], [-0.532, -0.005, 23.73], [6.262, 5.345, 17.98], [7.484, 8.745, 21.969], [3.572, 3.482, 20.12], [3.197, -0.211, 16.18], [3.346, 6.998, 22.268], [6.014, 3.402, 19.637], [7.164, 6.994, 23.786], [1.909, 3.496, 23.79], [3.548, 7.0, 20.164], [4.721, 3.498, 23.738], [0.878, 3.583, 19.964], [7.162, 3.496, 23.782], [0.759, 8.744, 23.363], [8.842, 3.625, 20.145], [-0.533, 6.995, 23.73], [5.905, 1.313, 17.782], [8.545, 1.857, 18.403], [4.899, 5.22, 19.658], [3.215, 1.714, 18.234], [-0.276, 1.875, 19.607], [-0.49, 5.24, 21.774], [6.074, 1.838, 13.905], [0.76, 5.243, 23.362], [6.016, 5.246, 23.363], [1.326, 8.782, 18.069], [3.646, -0.097, 20.146], [6.105, 0.118, 20.004], [8.597, -0.004, 22.257], [2.232, 8.748, 21.977], [1.908, -0.004, 23.792], [2.233, 5.247, 21.976], [-0.493, 1.744, 21.775], [7.163, -0.006, 23.785], [3.348, -0.004, 22.269], [8.842, -0.219, 20.022], [7.48, 6.971, 18.542], [-0.132, 8.801, 19.562], [4.954, 8.781, 19.766], [3.349, 3.498, 22.266], [8.841, 7.076, 20.106], [2.277, 3.502, 18.439], [1.198, 5.27, 14.052], [-0.491, 8.741, 21.775], [7.48, 1.745, 21.969], [0.761, 1.745, 23.362], [1.906, 6.996, 23.791], [-0.291, 5.318, 19.735], [6.486, 8.822, 18.269], [4.238, 0.748, 13.206], [6.119, 5.352, 15.613], [7.924, 2.21, 12.831], [7.604, 4.47, 13.435], [7.744, 0.542, 11.512], [4.877, 3.19, 15.992], [2.006, 6.756, 16.151], [7.788, 6.082, 12.467], [0.964, 5.248, 18.051], [8.795, 5.31, 18.242], [7.705, 0.154, 16.455], [3.504, 5.241, 18.233], [0.776, 2.185, 17.89], [0.693, 5.31, 16.084], [4.613, 7.048, 15.627], [8.839, 1.259, 14.517], [3.147, 6.569, 14.402], [4.042, 4.8, 14.321], [7.343, 7.212, 16.361], [5.035, 9.097, 16.356], [6.544, 1.918, 15.91]]}, "run_times": ["melt and quench of 2 cells with the learned potential PET-MAD, 64 runs (166 atoms): 3,130 to 5,239 s each on 4 vCPUs (AMD EPYC, Intel Xeon).", "r²SCAN relaxation in VASP, 128 runs (166 atoms): 823 to 12,157 s each on 16 vCPUs (AMD EPYC, Intel Xeon).", "HSE06 single point in VASP, 4 runs (166 atoms): 1,653 to 2,322 s each on 16 vCPUs (AMD EPYC, Intel Xeon)."]}